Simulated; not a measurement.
{"formula": "Tl2GaBr3", "space_group": "Immm", "property": "effective masses", "method": {"name": "r²SCAN+rVV10 without spin–orbit coupling or phonons, as the bare bands' conductivity masses, averaged over each edge's carriers at 300 K", "program": "The DFT code and BoltzTraP2 26.3.1", "known_error": "Without spin–orbit coupling, masses in compounds of Tl, Pb, Bi, Po or At can be far off, and in our tests on two lead chalcogenides were about four times the measured ones or more."}, "notes": ["A carrier's mass is the harmonic mean over directions.", "The distance to the next band is the least at one k-point, among the states within 0.1 eV of the edge.", "Spin–orbit coupling on its heavy atoms can change the masses markedly.", "Coordinates of k are in the reciprocal axes of the conventional cell.", "The remaining notes are on the crystal's structure and ground state.", "Without spin–orbit coupling, the gap in r²SCAN+rVV10 of a halide of Tl or Pb is typically about 10% too narrow.", "With spin–orbit coupling a gap in r²SCAN+rVV10 is usually too narrow, so it needn't be nearer the real one than the gap without."], "values": {"electron_mass_mₑ": 0.33, "electron_masses_by_direction_mₑ": {"along a": 0.31, "along b": 0.34, "along c": 0.34}, "electron_density_of_states_mass_mₑ": 0.51, "effective_density_of_conduction_states_at_300_K_per_cm3": 9.2e+18, "conduction_bottom_at": "zone-boundary point k = (0.5, 0.5, 0)", "distance_to_the_next_conduction_band_eV": 1.11, "hole_mass_mₑ": 0.42, "hole_masses_by_direction_mₑ": {"along c": 0.41, "along b": 0.41, "along a": 0.45}, "hole_density_of_states_mass_mₑ": 0.79, "effective_density_of_valence_states_at_300_K_per_cm3": 1.8e+19, "valence_top_at": "zone-boundary point k = (0.5, 0.5, 0)", "distance_to_the_next_valence_band_eV": 0.79}, "structure": {"cell": {"a": 4.53, "b": 6.488, "c": 13.834}, "sites": [["Tl", "4i", 0, 0, 0.3302], ["Ga", "2a", 0, 0, 0], ["Br", "2d", 0.5, 0, 0.5], ["Br", "4j", 0.5, 0, 0.1533]], "relaxed_in": "r²SCAN+rVV10", "starting_structure": "a calculated one from the Alexandria database"}, "ground_state": {"method": "r²SCAN+rVV10", "program": "dft", "energy_above_hull_meV_per_atom": 106, "magnetic_order": "none"}, "run_times": {"this_property": ["r²SCAN+rVV10 single point with band energies (6 atoms, 48 k-points, bands at 50 k-points): 6 s on 4 vCPUs (Intel Xeon).", "r²SCAN+rVV10 single point with band energies, 5 runs (6 atoms, 48 k-points): from 4 s to 15 s (both of those: bands at 320 k-points) on 16 vCPUs, summing to 41 s.", "BoltzTraP2, band interpolation and Boltzmann transport (6 atoms, 2 bands, 631 irreducible k-points): 21 s on 4 vCPUs (AMD EPYC).", "Together these used 13 vCPU-minutes."]}}